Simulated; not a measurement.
{"title": "The residual resistivity of CoSi2 (fluorite) with Ge on sites of Si, 2.9 for each 100 of all its sites, which is 4% of its Si sites", "composition, at.%": {"Co": 33.3, "Si": 63.8, "Ge": 2.9}, "the perfect crystal": "CoSi2 (fluorite), Fm-3m (225)", "series": ["The residual resistivity of CoSi2 (fluorite) with Ge on sites of Si", "The residual resistivity of CoSi2 (fluorite) with defects, about 3 for each 100 of all the crystal's sites", "The residual resistivity of silicides with Ge on sites of Si, about 3 for each 100 of all the crystal's sites"], "method": "The Kubo–Greenwood formula, summed by our own script on the levels and velocities of plane-wave PAW DFT in VASP 6.6.1, in r²SCAN, PBEsol and LDA, all on structures that PBEsol relaxed at 400 eV on 2×2×2 k-points. Each method has one self-consistent run on each cell, on 8 other inequivalent k-points, at 400 eV, with a Gaussian smearing of 0.1 eV and the PBE PAW datasets Si, Co and Ge. These cells have no spin, since PBEsol, begun with parallel moments, had kept none over 0.15 μB by the end of its relaxation, though its iterations can lose weak ones. A periodic cell conducts perfectly by itself, so each one's conductivity, as a mean over directions, was summed with an added scattering rate η of 0.1 to 0.5 eV (a Lorentzian's half width), and fitted to 1/(ρ + aη) + cη. The result is the cells' mean ρ, and the extrapolation is our own. The atoms are at rest, so it leaves out phonons, as well as grain boundaries, surfaces, spin–orbit coupling and localisation beyond the cell.", "structures found by": "Three supercells of different shapes each had 69 Co and 138 Si sites. In each, 6 random Si atoms were replaced by Ge. Each cell was shaken and relaxed on the learned potential PET-MAD, and PBEsol then relaxed its atoms and its cell. The disorder is frozen in, and wasn't annealed. We didn't calculate whether the crystal would hold so much, or would hold it in this form, so a real film may instead have other defects, clusters or a second phase.", "our tests": "We compared about 680 of our results with about 3 defects for each 100 sites, in PBEsol, with the dilute limit by another method and program, which they needn't match exactly. In hosts with ample carriers, about 530 defects with no spin gave a median of 0.99 times that limit, with four fifths between 0.78 and 1.22 times, and all between 0.3 and 2.5. Another 70 weak scatterers, whose limit is under 5 µΩ·cm, gave 0.8 to 2.3 times, and 34 that were run with spin 0.2 to 1.9. In semimetals and other hosts with few carriers, 46 gave 0.1 to 3.3 times. That leaves out the cases that we call unresolved and ten whose guests lay in another place, and no larger amount was compared. The functionals share these errors, so their spread is no bound on them.", "lab check": "This method narrowly passed its lab check on crystals. r²SCAN (or PBEsol, for three with moments) was off by a factor of 1.32 on average, where our limit for passing is 1.35, against the measured residual resistivities of 21 crystals with 2 to 26% of vacancies or solutes. It gave 0.6 to 1.3 times the measured value, but 3.5 times for one nitride whose perfect crystal is unstable. It put in the right order all ten pairs that differ only in amount, and whose measured values differ by over 20%. None had interstitials or exchanged atoms, and none was of NiAl, TiN, Ru, Mo, Rh or Ir.", "doubts": ["Some of these results are doubtful; see the notes after them."], "the methods' range, as % of their mean": 11, "each element's rough share of the states at the Fermi level within the atoms' spheres, in r²SCAN, %": {"Co": 78, "Si": 20, "Ge": 2}, "the first cell": {"vectors, Å": [[5.311, -8.003, 8.025], [-10.614, -7.99, -2.668], [7.943, -7.973, -10.653]], "atoms, Å": [["Si", 3.97, -11.97, -6.64], ["Si", 3.97, -11.94, -9.31], ["Si", 6.62, -9.31, -6.65], ["Si", 6.63, -9.31, -9.31], ["Si", -1.37, -14.64, -9.32], ["Si", 1.31, -17.32, -6.63], ["Si", 3.97, -14.64, -3.97], ["Si", 3.97, -14.64, -6.61], ["Si", 6.62, -11.98, -3.98], ["Si", 6.64, -11.97, -6.64], ["Si", -1.34, -17.3, -6.65], ["Si", -1.34, -17.31, -9.31], ["Si", 1.31, -14.63, -6.62], ["Si", 3.97, -17.31, -3.97], ["Si", 6.62, -14.65, -1.3], ["Si", 6.63, -14.65, -3.97], ["Si", 9.28, -11.99, -4.0], ["Si", 1.31, -17.3, -3.97], ["Si", 6.63, -17.31, -1.3], ["Si", 3.97, -6.65, -6.65], ["Si", 9.28, -14.68, -1.29], ["Si", 1.31, -19.97, -1.29], ["Si", 1.34, -19.98, -3.96], ["Si", 3.96, -17.31, -1.3], ["Si", -1.35, -11.97, -9.32], ["Si", 1.31, -9.31, -6.65], ["Si", -1.34, -14.64, -6.65], ["Si", 1.31, -11.97, -4.01], ["Si", 1.32, -11.97, -6.65], ["Si", 3.98, -9.3, -3.99], ["Si", 3.98, -9.31, -6.65], ["Si", -3.99, -14.64, -6.65], ["Si", -3.99, -14.64, -9.31], ["Si", -1.35, -11.96, -6.64], ["Si", 1.32, -14.65, -3.98], ["Si", 4.0, -11.98, -1.32], ["Si", 3.98, -11.98, -3.98], ["Si", 6.62, -9.31, -1.32], ["Si", 6.62, -9.31, -3.98], ["Si", -1.35, -14.65, -3.99], ["Si", 1.33, -17.31, -1.3], ["Si", 3.98, -14.66, 1.37], ["Si", 3.99, -14.66, -1.32], ["Si", 6.62, -11.98, 1.36], ["Si", 6.61, -11.99, -1.31], ["Si", -1.35, -17.31, -1.31], ["Si", -1.34, -17.29, -3.97], ["Si", 1.31, -14.68, -1.31], ["Si", 6.63, -14.66, 1.37], ["Si", -6.65, -11.98, -6.66], ["Si", 9.28, -11.99, 1.4], ["Si", -4.0, -9.32, -6.66], ["Si", -3.99, -11.98, -6.66], ["Si", -1.33, -9.31, -3.99], ["Si", -1.33, -9.32, -6.66], ["Si", 1.32, -6.65, -3.99], ["Si", -1.33, -11.98, -4.0], ["Si", 1.33, -9.28, -1.33], ["Si", 1.33, -9.31, -3.99], ["Si", 3.97, -6.65, -1.32], ["Si", 3.98, -6.65, -3.99], ["Si", -4.0, -11.98, -4.0], ["Si", -1.34, -14.66, -1.31], ["Si", 3.98, -9.31, 1.35], ["Si", 3.98, -9.31, -1.32], ["Si", -4.0, -14.65, -1.32], ["Si", -3.99, -14.65, -3.98], ["Si", -1.37, -11.99, -1.33], ["Si", 1.33, -14.7, 1.35], ["Si", 3.99, -11.99, 4.03], ["Si", 4.01, -11.99, 1.36], ["Si", 6.62, -9.33, 4.02], ["Si", 6.63, -9.32, 1.36], ["Si", -1.34, -14.66, 1.35], ["Si", 1.32, -3.99, -3.99], ["Si", -6.65, -9.33, -4.0], ["Si", -1.33, -17.32, 1.36], ["Si", -3.98, -6.66, -3.99], ["Si", -3.98, -9.33, -4.0], ["Si", -1.32, -6.65, -1.33], ["Si", -1.33, -6.66, -4.0], ["Si", 1.32, -3.99, -1.33], ["Si", -3.98, -11.99, -1.33], ["Si", -1.33, -9.31, 1.35], ["Si", -1.33, -9.32, -1.34], ["Si", 1.33, -6.65, 1.34], ["Si", 1.33, -6.65, -1.33], ["Si", -6.64, -11.99, -1.33], ["Si", -6.64, -11.99, -3.99], ["Si", -3.98, -9.33, -1.33], ["Si", -1.36, -11.99, 1.32], ["Si", 1.33, -9.31, 4.02], ["Si", 1.33, -9.29, 1.35], ["Si", 3.97, -6.66, 4.01], ["Si", 3.98, -6.66, 1.35], ["Si", -3.99, -11.99, 1.34], ["Si", -1.34, -14.7, 4.03], ["Si", -3.97, -3.98, -1.33], ["Si", 1.36, -11.99, 4.06], ["Si", 3.98, -9.33, 6.69], ["Si", 3.99, -9.32, 4.03], ["Si", -3.99, -14.66, 4.02], ["Si", -3.98, -14.66, 1.35], ["Si", -9.29, -9.33, -4.0], ["Si", -6.64, -6.66, -1.36], ["Si", -6.63, -9.34, -1.33], ["Si", -3.98, -6.66, -1.36], ["Si", 6.62, -11.96, -9.32], ["Si", -1.32, -3.99, -1.33], ["Si", -9.3, -9.33, -1.34], ["Si", -3.98, -9.36, 1.33], ["Si", 6.62, -14.63, -6.63], ["Si", -1.29, -6.66, 1.34], ["Si", 9.27, -11.98, -6.65], ["Si", 1.33, -4.0, 1.34], ["Si", 1.31, -17.33, -9.31], ["Si", 3.93, -19.97, -6.63], ["Si", 6.61, -17.3, -3.96], ["Si", -1.32, -9.3, 4.02], ["Si", 9.27, -14.64, -3.97], ["Si", 1.34, -6.67, 4.02], ["Si", 1.31, -19.97, -6.64], ["Si", -6.63, -12.0, 1.34], ["Si", 3.96, -17.31, -6.62], ["Si", 6.61, -19.96, -3.94], ["Si", 3.97, -9.3, -9.32], ["Si", 9.29, -17.3, -3.96], ["Si", 11.93, -14.65, -1.29], ["Si", 11.94, -14.65, -3.97], ["Si", 3.96, -19.97, -3.96], ["Si", -1.35, -14.64, -11.98], ["Si", 1.31, -11.93, -9.31], ["Co", -0.04, -15.99, -10.67], ["Co", 2.64, -13.26, -10.69], ["Co", 5.3, -10.63, -10.65], ["Co", -0.01, -18.64, -7.98], ["Co", 2.64, -16.01, -7.94], ["Co", 5.32, -13.28, -7.96], ["Co", 7.95, -10.64, -7.98], ["Co", 2.64, -18.64, -5.3], ["Co", 5.3, -15.97, -5.3], ["Co", 7.95, -13.31, -5.31], ["Co", 5.28, -18.63, -2.63], ["Co", 7.95, -15.98, -2.63], ["Co", 10.62, -13.33, -2.65], ["Co", -2.67, -13.3, -10.65], ["Co", -2.66, -15.97, -7.98], ["Co", -0.04, -13.28, -7.96], ["Co", 2.64, -10.64, -7.98], ["Co", 5.3, -7.98, -7.98], ["Co", -0.02, -15.98, -5.31], ["Co", 2.65, -13.3, -5.31], ["Co", 5.3, -10.64, -5.32], ["Co", 0.01, -18.62, -2.62], ["Co", 2.64, -15.98, -2.64], ["Co", 5.3, -13.32, -2.65], ["Co", 7.93, -10.63, -2.66], ["Co", 5.3, -15.99, 0.03], ["Co", 7.93, -13.34, 0.05], ["Co", -5.32, -13.31, -7.99], ["Co", -2.67, -10.64, -7.99], ["Co", -2.67, -13.31, -5.32], ["Co", -0.01, -10.64, -5.32], ["Co", 2.65, -7.98, -5.32], ["Co", -2.67, -15.98, -2.64], ["Co", -0.03, -13.34, -2.67], ["Co", 2.67, -10.62, -2.67], ["Co", 5.3, -7.98, -2.65], ["Co", -0.01, -15.99, 0.02], ["Co", 2.69, -13.36, 0.02], ["Co", 5.31, -10.64, 0.02], ["Co", 5.31, -13.32, 2.7], ["Co", 7.95, -10.66, 2.7], ["Co", -5.32, -10.65, -5.33], ["Co", -2.66, -7.99, -5.32], ["Co", -5.31, -13.31, -2.66], ["Co", -2.66, -10.66, -2.67], ["Co", 0.0, -7.98, -2.67], ["Co", 2.65, -5.32, -2.66], ["Co", -2.66, -13.33, 0.01], ["Co", -0.04, -10.61, 0.01], ["Co", 2.66, -7.98, 0.01], ["Co", -2.67, -16.0, 2.69], ["Co", 0.0, -13.38, 2.69], ["Co", 2.68, -10.63, 2.71], ["Co", 5.3, -7.99, 2.69], ["Co", 5.31, -10.66, 5.36], ["Co", -7.96, -10.66, -2.67], ["Co", -5.31, -8.0, -2.66], ["Co", -2.64, -5.33, -2.66], ["Co", -5.31, -10.67, 0.0], ["Co", -2.63, -8.01, -0.02], ["Co", 0.0, -5.32, 0.0], ["Co", -5.31, -13.33, 2.68], ["Co", -2.67, -10.64, 2.67], ["Co", 0.0, -7.99, 2.68], ["Co", 2.65, -5.33, 2.68], ["Co", -2.68, -13.35, 5.38], ["Co", 0.02, -10.64, 5.38], ["Co", 2.66, -7.99, 5.35], ["Co", 0.0, 0.0, 0.0], ["Ge", 1.29, -14.64, -9.31], ["Ge", 9.27, -11.98, -1.3], ["Ge", 1.33, -11.99, 1.38], ["Ge", 1.33, -11.99, -1.34], ["Ge", -1.33, -11.99, 4.03], ["Ge", 3.99, -14.63, -9.31]]}, "notes_on_the_results": {"doubts": ["In r²SCAN, PBEsol and LDA a higher range of η moves the value by over 20%.", "The perfect crystal should give zero, but gives 0.35 µΩ·cm in r²SCAN, 0.39 µΩ·cm in PBEsol and 0.4 µΩ·cm in LDA, as the fit can take low transitions between a crystal's own bands for scattering. So the method may not resolve this value, which could be much too high."]}, "run_times": ["relaxations with the learned potential PET-MAD, and not DFT, 4 runs (207 atoms): 30 to 48 s each on 4 vCPUs (AMD EPYC).", "PBEsol test for moments, in VASP, 4 runs (207 atoms): 1,371 to 2,095 s each on 32 vCPUs (AMD EPYC, Intel Xeon).", "PBEsol relaxation, in VASP, 4 runs (207 atoms): 610 to 1,288 s each on 32 vCPUs (AMD EPYC, Intel Xeon).", "r²SCAN single point with optical matrix elements, in VASP, 6 runs (207 atoms): 1,661 to 3,130 s each on 32 vCPUs (AMD EPYC, Intel Xeon).", "PBEsol single point with optical matrix elements, in VASP, 6 runs (207 atoms): 1,045 to 2,664 s each on 32 vCPUs (AMD EPYC, Intel Xeon).", "LDA single point with optical matrix elements, in VASP, 6 runs (207 atoms): 1,008 to 2,300 s each on 32 vCPUs (AMD EPYC, Intel Xeon)."]}